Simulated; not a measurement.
{"formula": "Na2LaBiSe4", "space_group": "P2/m", "property": "electric field gradients and quadrupole couplings", "method": {"name": "r²SCAN+rVV10", "program": "dft", "known_error": "In our tests on 74 crystals, 83 quadrupole couplings of various elements lay typically 10% from the measured ones, and within 25% four times in five, though small ones can be far off."}, "notes": ["The gradients are for atoms at rest. Vzz is the tensor's principal value of largest size. A coupling is the size of eQVzz/h, for the isotope's tabulated quadrupole moment Q (Stone, IAEA, INDC(NDS)-0833, 2021, and for Bi arXiv:2503.19488). A site's number counts its element's sites in the structure's order. The gradients are calculated with harder PAW data than usual, which can change the gradients at elements other than Bi by about a tenth.", "Spin–orbit coupling is left out, which can move the gradients at and beside Bi. In our tests it moved some heavy elements' by next to nothing, and Bi's in Bi₂Se₃ by over half.", "The remaining notes are on the crystal's structure and ground state.", "Without spin–orbit coupling, the gap in r²SCAN+rVV10 of a compound of Pb, Bi or Po can be far wider than the real one, as it is in PbTe and Bi₂Te₃.", "With spin–orbit coupling a gap in r²SCAN+rVV10 is usually too narrow, so it needn't be nearer the real one than the gap without."], "caution": "Some of these results are doubtful; see the notes after them.", "structure": {"cell": {"a": 7.382, "b": 4.268, "c": 7.337, "beta": 109.63}, "sites": [["Na", "1a", 0, 0, 0], ["Na", "1e", 0.5, 0.5, 0], ["La", "1f", 0, 0.5, 0.5], ["Bi", "1g", 0.5, 0, 0.5], ["Se", "2m", 0.2526, 0, 0.743], ["Se", "2n", 0.2573, 0.5, 0.2573]], "relaxed_in": "r²SCAN+rVV10", "starting_structure": "a calculated one from the Alexandria database"}, "values": {"sites": {"Na1": {"Vzz_1e21_V_per_m2": 0.028, "asymmetry": 0.85, "isotope": "23Na", "quadrupole_coupling_size_MHz": 0.07, "highest_NQR_line_MHz": 0.039}, "Na2": {"Vzz_1e21_V_per_m2": -0.044, "asymmetry": 0.49, "isotope": "23Na", "quadrupole_coupling_size_MHz": 0.11, "highest_NQR_line_MHz": 0.057}, "La": {"Vzz_1e21_V_per_m2": 2.69, "asymmetry": 0.09, "isotope": "139La", "quadrupole_coupling_size_MHz": 13.4, "highest_NQR_line_MHz": 2.87}, "Bi": {"Vzz_1e21_V_per_m2": 2.89, "asymmetry": 0.61, "Vzz_axis": "at 47° to its shortest bond (to Se)", "isotope": "209Bi", "quadrupole_coupling_size_MHz": 29.5, "highest_NQR_line_MHz": 4.77}, "Se1": {"Vzz_1e21_V_per_m2": 15.7, "asymmetry": 0.05}, "Se2": {"Vzz_1e21_V_per_m2": -16.3, "asymmetry": 0.16}}}, "ground_state": {"method": "r²SCAN+rVV10", "program": "dft", "energy_above_hull_meV_per_atom": 4, "magnetic_order": "none"}, "notes_on_the_results": {"notes": ["By Löwdin's projections, Bi's p orbital along the axis of Vzz holds 0.73 electrons, and the two across it 0.75 each on average. These counts move charge from anions to cations, so they compare only between sites with like neighbours, and to about 0.03 electron. In our tests an imbalance of under 0.2 electron followed the gradient poorly.", "Where the asymmetry is near 1, Vzz's sign and axis say little."]}, "run_times": {"this_property": ["r²SCAN+rVV10 single point with electric field gradients (8 atoms, 168 k-points, 800 eV cutoff): 60 s on 4 vCPUs (Intel Xeon).", "r²SCAN+rVV10 single point (8 atoms, 168 k-points): 34 s on 4 vCPUs (Intel Xeon).", "Together these used 6.3 vCPU-minutes."]}}